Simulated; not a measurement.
{"formula": "SrCrO4", "space_group": "P2_1/c", "property": "relaxed structure and formation energy", "method": {"name": "r²SCAN", "program": "dft", "known_error": "On oxides and halides in our tests, it missed measured formation enthalpies by 0.07 eV per atom and volumes by 1% on average. Its competing phases and elements may have used any of our builds. Put on one zero, their energies agreed within 0.13 meV per atom in nine of ten, but about one magnetic run in fifty ended in another state."}, "notes": ["The hull is built from a list of measured and predicted phases of these elements, in the same method. Most of those were relaxed by a learned potential and then loosely by DFT, which in a few left the potential's cell as it was.", "In our tests the cohesive energies of 22 transition metals missed by 0.4 eV per atom on average, and a compound carries its elements' errors in proportion.", "A label such as O1 counts that element's sites, in the structure's order.", "The formation energy is relative to fcc Sr (ferromagnetic in r²SCAN, unlike the real metal; the moments lower that metal by about 8 meV per Sr atom), antiferromagnetic bcc Cr and O₂ molecules.", "In a chromate or an alkali metal's vanadate, the gap in r²SCAN can be too wide, as four were by 15 to 23% in our tests."], "caution": "Some of these results are doubtful; see the notes after them.", "values": {"formation_energy_eV_per_atom": -2.553, "energy_above_hull_meV_per_atom": 0, "cohesive_energy_eV_per_atom": 5.33, "band_gap_eV": 3.12, "gap_is_direct": false, "least_direct_gap_eV": 3.15, "density_g_per_cm3": 3.94, "volume_Å3_per_atom": 14.32, "magnetic_order": "none", "dimensions_of_bonding": 3, "is_polar": false, "nearest_neighbours_Å": {"Cr–O": 1.63, "Sr–O": 2.58}, "neighbours": {"Sr": "9 O at 2.58 to 2.93 Å [1 more O at 3.28 Å]", "Cr": "4 O (2 at 1.63, 1 at 1.64 and 1 at 1.65 Å) [CrO₄ tetrahedron, angles 106 to 112°]", "O1": "1 Cr at 1.65 Å and 3 Sr (1 at 2.63, 1 at 2.71 and 1 at 2.93 Å)", "O2": "1 Cr at 1.64 Å and 2 Sr at 2.58 and 2.61 Å", "O3": "1 Cr at 1.63 Å and 2 Sr at 2.58 and 2.63 Å", "O4": "1 Cr at 1.63 Å and 2 Sr at 2.59 and 2.74 Å"}, "shortest_distances_of_other_pairs_Å": {"Sr–Cr": 3.34}, "lowest_mixture_of_other_formulas": [{"formula": "Sr3Cr2O8", "space_group": "P2/c", "share_of_atoms": 0.542, "formation_energy_eV_per_atom": -2.711, "structure_is_from": "the Materials Project"}, {"formula": "SrCr2O7", "space_group": "P4_2/nmc", "share_of_atoms": 0.417, "formation_energy_eV_per_atom": -2.206, "structure_is_from": "the Materials Project"}, {"formula": "O2", "space_group": "C2/m", "share_of_atoms": 0.042, "formation_energy_eV_per_atom": -0.028, "structure_is_from": "the Materials Project"}], "energy_above_that_mixture_meV_per_atom": -164}, "measured": ["Measured at an unlisted temperature: a = 7.065 Å, b = 7.375 Å, c = 8.591 Å and β = 130.15° (Effenberger and Pertlik, Zeitschrift für Kristallographie, 1986; COD 9014695). The relaxed volume is 0.4% larger. In the measured cell, the relaxed fractional coordinates put every atom within 0.03 Å of its measured place.", "The measured optical gap is 2.45 eV, taken as an indirect gap, at an unstated temperature, by optical absorption, on a single crystal, taken here to be of the form with space group P2_1/c (Gleissner et al., arXiv:1610.06738, 2016).", "The measured slope of the gap with pressure is 17 ± 5 meV/GPa, of the indirect edge, by optical absorption, on a single crystal (Gleissner et al., arXiv:1610.06738, 2016).", "The measured pressure of the first change of structure is 8.3 GPa, to the scheelite type, by optical absorption, on a single crystal (Gleissner et al., arXiv:1610.06738, 2016).", "The measured quadrupole coupling of its Sr atoms is 35 MHz, for ⁸⁷Sr, by nuclear magnetic resonance (Faucher, thesis, 2016).", "The measured asymmetry of the field gradient of its Sr atoms is 0.33, by nuclear magnetic resonance (Faucher, thesis, 2016).", "Measured: band gap 2.44 eV.", "Measured: density 3.75 g/cm³ (powder).", "Measured: density 3.9 g/cm³.", "Measured: density 3.9 g/cm³ (monoclinic, 288 K).", "Measured: formation enthalpy -1435 kJ/mol (monoclinic).", "Measured: volume 14.26 Å³/atom (diffraction)."], "structure": {"cell": {"a": 7.089, "b": 7.392, "c": 8.595, "beta": 130.28}, "sites": [["Sr", "4e", 0.1708, 0.1578, 0.3978], ["Cr", "4e", 0.3121, 0.6652, 0.6149], ["O", "4e", 0.1201, 0.6617, 0.0003], ["O", "4e", 0.2004, -0.0046, 0.9436], ["O", "4e", 0.4069, 0.2202, 0.7853], ["O", "4e", 0.3301, 0.602, 0.8063]], "relaxed_in": "r²SCAN", "before_relaxation": {"source": "a calculated one from the Open Quantum Materials Database", "space_group": "P2_1/c", "cell": {"a": 6.348, "b": 7.159, "c": 9.231, "beta": 131.11}, "sites": [["Sr", "4e", 0.0991, 0.134, 0.3617], ["Cr", "4e", 0.3746, 0.637, 0.6512], ["O", "4e", 0.2106, 0.6654, 0.0434], ["O", "4e", 0.2229, 0.031, 0.988], ["O", "4e", 0.2946, 0.1585, 0.747], ["O", "4e", 0.3568, 0.6084, 0.8227]]}}, "notes_on_the_results": {"notes": ["DFT reaches this structure both by itself and after a learned potential has taken the relaxation's first steps. No distortion of lower symmetry was looked for, except any that an order of spins or orbitals brings, so the crystal may be unstable against one.", "The crystal's relaxation moved far from the starting structure.", "Through its 9 O, Sr shares edges with 6 Sr and 2 Cr, and corners with 5 Cr. Through its 4 O, Cr shares edges with 2 Sr, and corners with 5 Sr.", "Another structure of this formula, one built by analogy with a form of CaCrO₄, in space group I4_1/amd, lies 9 meV per atom above the crystal.", "The relaxed crystal is itself among the listed phases, one from the Materials Project, and the Materials Project or the COD lists a sample in its space group.", "No lower state came from starting with parallel or opposed spins.", "The band gap is indirect, from the zone-boundary point k = (0.5, 0, 0) to a point near k = (0.23, 0.17, −0.13). The least direct gap lies at a point near k = (0.5, 0.09, 0). Here k is in the reciprocal axes of the conventional cell."]}, "run_times": {"relaxation_and_ground_state": ["The learned potential PET-OMat, first guess at the structure, which DFT may not use (24 atoms): 11 s on 4 vCPUs (AMD EPYC).", "r²SCAN single point, 9 runs: from 13 s (24 atoms, 36 k-points, spin-polarised) to 30 s (48 atoms, 36 k-points, spin-polarised, light settings) on 16 vCPUs (Intel Xeon), summing to 2.9 min.", "r²SCAN single point (24 atoms, 3×3×3 k-mesh, light settings): 7 s on 4 vCPUs (AMD EPYC).", "r²SCAN relaxation, 3 runs (24 atoms): from 9 s (3×3×3 k-mesh, 2 steps) to 13 s (36 k-points, 6 steps) on 16 vCPUs (Intel Xeon), summing to 34 s.", "r²SCAN single point with band energies, 2 runs (24 atoms, 36 k-points): 12 s (bands at 46 k-points) and 24 s (bands at 90 k-points) on 16 vCPUs (Intel Xeon).", "r²SCAN single point with band energies (24 atoms, 36 k-points, bands at 8 k-points): 9 s on 4 vCPUs (AMD EPYC).", "Together these used 67 vCPU-minutes."]}}